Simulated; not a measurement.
{"series": "Capture at the levels of Pt_Ga in β-Ga₂O₃", "what_changes": "the charge", "about": "These values are gathered from the members' own records, and the series may have further members that aren't given here. A pair of members is compared in the methods that have both. The methods disagree on it if two put it in opposite orders, each by more than any stated margin, and it's otherwise too close to tell if one is within that margin. Signs are counted likewise. A percentage is null where the mean size is within the margin. Agreement between methods doesn't show that they're right.", "quantities": [{"quantity": "the level above the valence band, in eV", "methods_and_checks": ["DFT, in supercells of 120 to 224 sites, with the screened hybrid HSE06, r²SCAN with 1/ε∞ of exact exchange (DD-r²SCAN), the middle-range hybrid HISS and plain r²SCAN. Each has its own band edges and its own curves, along the line between the two charges' minima. A small v is a vacancy. HSE06's levels passed their lab check, missing 55 measured ones, mostly in Si, Ge and GaN, by 0.13 eV on average (10% of the gap), while HISS's and r²SCAN's failed it. HSE06's differences within a host missed by 0.14 eV, nearly their own mean size, its only three in oxides were about 0.4 eV too shallow, and no gate oxide or silicon nitride was checked."], "members": [{"member": "(+1/0)", "note": "It lies on site 2 of Ga's 2 kinds (6 O at a mean 2.00 Å in the crystal).", "HSE06": 3.54, "DD-r²SCAN": 4.06, "HISS": 4.06, "r²SCAN": 2.73}, {"member": "(0/-1)", "note": "It lies on site 2 of Ga's 2 kinds (6 O at a mean 2.00 Å in the crystal). Its own record has further notes. It's outside the gap in r²SCAN.", "HSE06": 4.09, "DD-r²SCAN": 4.81, "HISS": 4.73, "r²SCAN": 3.33}], "agreement": {"margin": 0.03, "all methods": {"on_each_member's_sign": {"agree": 2, "disagree": 0}, "on_each_pair's_order": {"disagree": 0}}, "DD-r²SCAN against HSE06": {"on_each_member's_sign": {"agree": 2, "disagree": 0}, "on_each_pair's_order": {"disagree": 0}, "mean_difference": 0.62, "mean_absolute_difference_as_percent_of_the_mean_size": 16.3, "mean_absolute_difference_in_changes_between_members_as_percent_of_their_mean_size": 36.4}, "HISS against HSE06": {"on_each_member's_sign": {"agree": 2, "disagree": 0}, "on_each_pair's_order": {"disagree": 0}, "mean_difference": 0.58, "mean_absolute_difference_as_percent_of_the_mean_size": 15.2, "mean_absolute_difference_in_changes_between_members_as_percent_of_their_mean_size": 21.8}, "r²SCAN against HSE06": {"on_each_member's_sign": {"agree": 2, "disagree": 0}, "on_each_pair's_order": {"disagree": 0}, "mean_difference": -0.785, "mean_absolute_difference_as_percent_of_the_mean_size": 20.6, "mean_absolute_difference_in_changes_between_members_as_percent_of_their_mean_size": 9.1}}}, {"quantity": "the mean of the two charges' relaxation energies, in eV", "methods_and_checks": ["DFT, in supercells of 120 to 224 sites, with the screened hybrid HSE06, r²SCAN with 1/ε∞ of exact exchange (DD-r²SCAN), the middle-range hybrid HISS and plain r²SCAN. Each has its own band edges and its own curves, along the line between the two charges' minima. A small v is a vacancy. These missed their lab check: 20 in HSE06, mostly in GaN, were too large by 0.17 eV on average (53% of their mean), as an offset and not a factor, though changes within a host were good to 28%."], "members": [{"member": "(+1/0)", "note": "It lies on site 2 of Ga's 2 kinds (6 O at a mean 2.00 Å in the crystal). HSE06's and r²SCAN's rest on an extended curve.", "HSE06": 1.53, "DD-r²SCAN": 1.62, "HISS": 1.68, "r²SCAN": 1.39}, {"member": "(0/-1)", "note": "It lies on site 2 of Ga's 2 kinds (6 O at a mean 2.00 Å in the crystal). Its own record has further notes. r²SCAN's rests on an extended curve.", "HSE06": 1.46, "DD-r²SCAN": 1.57, "HISS": 1.62, "r²SCAN": 1.23}], "agreement": {"margin": 0.03, "all methods": {"on_each_member's_sign": {"agree": 2, "disagree": 0}, "on_each_pair's_order": {"disagree": 0}}, "DD-r²SCAN against HSE06": {"on_each_member's_sign": {"agree": 2, "disagree": 0}, "on_each_pair's_order": {"disagree": 0}, "mean_difference": 0.1, "mean_absolute_difference_as_percent_of_the_mean_size": 6.7, "mean_absolute_difference_in_changes_between_members_as_percent_of_their_mean_size": 28.6}, "HISS against HSE06": {"on_each_member's_sign": {"agree": 2, "disagree": 0}, "on_each_pair's_order": {"disagree": 0}, "mean_difference": 0.155, "mean_absolute_difference_as_percent_of_the_mean_size": 10.4, "mean_absolute_difference_in_changes_between_members_as_percent_of_their_mean_size": 14.3}, "r²SCAN against HSE06": {"on_each_member's_sign": {"agree": 2, "disagree": 0}, "on_each_pair's_order": {"disagree": 0}, "mean_difference": -0.185, "mean_absolute_difference_as_percent_of_the_mean_size": 12.4, "mean_absolute_difference_in_changes_between_members_as_percent_of_their_mean_size": 128.6}}}, {"quantity": "the classical barrier to capturing an electron, in eV, where the level is in the gap and the curves give one under 2.5", "methods_and_checks": ["DFT, in supercells of 120 to 224 sites, with the screened hybrid HSE06, r²SCAN with 1/ε∞ of exact exchange (DD-r²SCAN), the middle-range hybrid HISS and plain r²SCAN. Each has its own band edges and its own curves, along the line between the two charges' minima. A small v is a vacancy. These missed their lab check: half of 16 in HSE06 were 0.12 to 2.3 eV where the measured activation energy is under 0.09, so a high one doesn't show that the real capture is slow."], "members": [{"member": "(+1/0)", "note": "It lies on site 2 of Ga's 2 kinds (6 O at a mean 2.00 Å in the crystal). r²SCAN's rests on an extended curve.", "DD-r²SCAN": 0.0, "HISS": 0.02}, {"member": "(0/-1)", "note": "It lies on site 2 of Ga's 2 kinds (6 O at a mean 2.00 Å in the crystal). Its own record has further notes."}]}, {"quantity": "the classical barrier to capturing a hole, in eV, where the level is in the gap and the curves give one under 2.5", "methods_and_checks": ["DFT, in supercells of 120 to 224 sites, with the screened hybrid HSE06, r²SCAN with 1/ε∞ of exact exchange (DD-r²SCAN), the middle-range hybrid HISS and plain r²SCAN. Each has its own band edges and its own curves, along the line between the two charges' minima. A small v is a vacancy. These missed their lab check: half of 16 in HSE06 were 0.12 to 2.3 eV where the measured activation energy is under 0.09, so a high one doesn't show that the real capture is slow."], "members": [{"member": "(+1/0)", "note": "It lies on site 2 of Ga's 2 kinds (6 O at a mean 2.00 Å in the crystal)."}, {"member": "(0/-1)", "note": "It lies on site 2 of Ga's 2 kinds (6 O at a mean 2.00 Å in the crystal). Its own record has further notes."}]}]}